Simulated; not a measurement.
{"formula": "Cs3At2Br", "space_group": "P-3m1", "property": "refractive index and optical absorption", "method": {"name": "r²SCAN with spin–orbit coupling, by independent particles, with the shift that would give HSE06's gap without the coupling, and without excitons, local fields or phonons", "program": "dft", "known_error": "In our tests it missed 15 measured gaps of compounds of Tl, Pb or Bi by 0.4 eV on average, mostly too low, and eight refractive indices were 4% too high."}, "notes": ["Each transition is smeared by 0.1 eV, which limits how well an onset is placed.", "The onsets rest on HSE06's gap, which is too narrow in such halides, and leave out excitons, which lower a real edge and so take back part of that error. In our tests on five, that gap lay from 1.5 eV under the measured edge of absorption to 0.3 above it.", "The remaining notes are on the crystal's structure and ground state.", "Nearly all the compounds of At from which the hull is built are copies of like elements' compounds, so a missing competing phase is likelier than usual.", "Spin–orbit coupling, left out unless a result names it, is strong in At. In our r²SCAN tests it raised four astatides' formation energies by 0.2 eV per At atom, lowered KAtF₄'s by as much, and narrowed the astatides' gaps by up to 0.9 eV.", "The gap in r²SCAN+rVV10 is typically 20 to 30% too narrow, by our tests.", "With spin–orbit coupling a gap in r²SCAN+rVV10 is usually too narrow, so it needn't be nearer the real one than the gap without."], "structure": {"cell": {"a": 5.385, "c": 13.209}, "sites": [["Cs", "1a", 0, 0, 0], ["Cs", "2d", "1/3", "2/3", 0.3554], ["At", "2d", "1/3", "2/3", 0.8221], ["Br", "1b", 0, 0, 0.5]], "relaxed_in": "r²SCAN+rVV10", "starting_structure": "a guess, made by putting other elements into another crystal's structure, with its cell estimated from like compounds, by learned potentials and a fit to DFT's volumes"}, "values": {"refractive_index_at_long_wavelengths": 1.75, "electronic_permittivity": 3.08, "refractive_index_at_589_nm": 1.81, "birefringence_at_long_wavelengths": 0.006, "birefringence_at_589_nm": 0.006, "abbe_number": 18, "onset_of_direct_absorption_at_1_per_μm_eV": 3.54, "onset_above_band_gap_eV": 0.09, "onset_of_direct_absorption_at_10_per_μm_eV": 4.4, "direct_absorption_at_589_nm_per_μm": 0, "efficiency_of_an_ideal_solar_cell_0.5_μm_thick_by_direct_absorption_percent": 1.2}, "ground_state": {"method": "r²SCAN+rVV10", "program": "dft", "energy_above_hull_meV_per_atom": 47, "magnetic_order": "none"}, "notes_on_the_results": {"notes": ["Every transition is moved up by 0.37 eV, which without the coupling would make the least direct gap 4.24 eV, as in HSE06. The coupling narrows r²SCAN's least direct gap by 0.80 eV, to 3.08 eV, which the shift makes 3.44 eV. It narrows r²SCAN's band gap by 0.80 eV, and the same change turns the 4.24 eV in HSE06 into 3.44 eV.", "Some polarisation reaches 1 per μm at 3.49 eV, and at 3.62 eV all of them do, a spread of 0.13 eV. By axis, it is first reached at 3.49 eV across c and 3.62 eV along c.", "Up to 10 eV, the mean ε₂, smoothed by 0.1 eV, has peaks of 3.2 at 5.8 eV and 3.8 at 7.3 eV.", "Without the coupling, by the same functional and shift, absorption would reach 1 per μm at 4.28 eV, which is 0.04 eV above its band gap of 4.24 eV; the spread between polarisations would be 0.17 eV; the index at 589 nm would be 1.78; the Abbe number would be 23.4; a film's efficiency would be 0.0%."]}, "run_times": {"this_property": ["r²SCAN single point, 2 runs (6 atoms): 5 s (36 k-points) and 17 s (144 k-points) on 4 vCPUs (Intel Xeon).", "r²SCAN single point with band energies, 2 runs (6 atoms, 36 k-points): 6 s (bands at 3 k-points) and 27 s (bands at 51 k-points) on 4 vCPUs (Intel Xeon).", "HSE06 single point with band energies (6 atoms, 36 k-points, bands at 3 k-points): 31 s on 16 vCPUs (Intel Xeon).", "r²SCAN+SOC single point with band energies (6 atoms, 36 k-points, with a search for the band edges over many further k-points): 51 s on 16 vCPUs (Intel Xeon).", "r²SCAN+SOC single point with independent-particle optics (6 atoms, 50 k-points, 3,200-point k-mesh for the optics, 108 empty bands): 59 min on 16 vCPUs (Intel Xeon).", "r²SCAN single point with independent-particle optics (6 atoms, 50 k-points, 3,200-point k-mesh for the optics, 54 empty bands): 2.9 min on 16 vCPUs (Intel Xeon).", "r²SCAN single point with independent-particle optics (6 atoms, 81 k-points, 54 empty bands, k·p interpolation between the k-points): 5.8 min on 4 vCPUs (Intel Xeon).", "Together these used 17 vCPU-hours."]}}